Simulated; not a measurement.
{"material": "amorphous Si₆₉Al₃₁ oxynitride with 50% N", "nominal_atomic_percent": {"Al": 12.52, "N": 29.81, "O": 29.81, "Si": 27.87}, "how_its_cells_were_made": "The learned potential PET-MAD-S 1.6 cooled 6 melts of about 104 atoms (starting temperature 3800 to 4200 K) at 84 to 93 K/ps, with its pressure corrected to DFT's, to 45% of their starting temperature, and then to 300 K in a few ps. VASP, in r²SCAN+rVV10 without spin, then relaxed each glass's atoms and volume at 0 K. Springs kept the hot anions from pairing. So fast a quench leaves more disorder than a real glass has, and the composition may really crystallise or unmix.", "cell": "Number 1 of 6. One cell's values scatter about the glass's.", "atoms_in_the_cell": {"Al": 13, "N": 31, "O": 31, "Si": 29}, "structure": {"method": "A learned potential's quench, last relaxed in r²SCAN+rVV10 by our DFT code.", "cubic_cell_side_angstrom": 10.639, "positions_angstrom": {"Al": [[8.42, 2.65, 1.3], [4.42, 5.24, 4.53], [9.89, 4.69, 4.56], [0.17, 7.72, 6.08], [3.12, 10.41, 6.25], [10.02, 10.43, 7.62], [5.08, 4.93, 2.16], [4.79, 10.46, 2.25], [9.99, 1.93, 3.35], [6.84, 3.88, 4.76], [10.07, 4.83, 1.51], [7.21, 6.61, 3.58], [2.18, 6.6, 0.32]], "N": [[3.37, 6.79, 4.84], [5.3, 6.49, 3.11], [5.43, 3.71, 3.55], [10.45, 8.18, 1.99], [7.89, 8.3, 10.38], [8.13, 4.99, 4.0], [10.49, 2.9, 4.81], [2.4, 6.93, 2.26], [0.33, 5.58, 3.19], [6.58, 7.61, 7.67], [0.81, 8.27, 4.44], [7.78, 10.21, 4.0], [9.66, 9.37, 5.99], [8.06, 1.62, 2.75], [7.51, 7.6, 5.14], [0.01, 0.15, 3.3], [5.61, 4.62, 0.5], [6.49, 9.95, 1.63], [3.27, 4.36, 2.78], [9.34, 7.23, 8.3], [1.41, 0.26, 5.65], [6.64, 10.09, 6.4], [6.91, 2.11, 5.38], [0.91, 9.96, 8.65], [4.29, 1.2, 6.46], [4.87, 3.99, 8.53], [4.09, 8.89, 6.61], [1.67, 7.78, 7.11], [9.15, 10.06, 1.1], [5.84, 5.3, 5.9], [1.02, 7.36, 9.83]], "O": [[8.75, 10.34, 8.83], [1.2, 5.07, 0.9], [7.3, 3.49, 9.39], [3.81, 4.05, 5.96], [3.84, 6.25, 7.43], [9.6, 6.36, 0.41], [7.96, 1.53, 0.09], [3.12, 8.63, 9.46], [5.21, 8.06, 0.28], [5.21, 1.83, 10.12], [10.31, 5.02, 8.7], [10.11, 1.44, 7.1], [8.02, 5.33, 6.98], [1.89, 2.61, 6.69], [3.83, 1.7, 1.86], [6.51, 1.66, 7.91], [4.13, 10.45, 0.51], [2.51, 1.18, 9.87], [7.35, 5.98, 9.55], [1.27, 10.18, 0.83], [5.41, 0.91, 3.53], [10.45, 1.21, 10.18], [3.29, 3.34, 0.04], [10.08, 3.06, 1.93], [3.07, 2.22, 4.33], [8.29, 4.38, 0.93], [7.7, 7.52, 2.01], [5.42, 9.71, 8.85], [4.0, 9.08, 3.07], [10.31, 5.9, 6.03], [3.5, 5.9, 10.17]], "Si": [[3.21, 7.41, 6.43], [3.73, 1.74, 0.16], [0.34, 9.91, 4.75], [6.94, 1.14, 4.02], [4.24, 4.5, 10.09], [5.64, 9.05, 7.36], [5.97, 2.68, 8.97], [3.3, 2.47, 5.92], [8.99, 0.44, 10.21], [6.06, 1.11, 6.48], [1.67, 8.45, 8.69], [0.06, 9.9, 1.87], [10.33, 6.48, 9.52], [3.85, 7.5, 3.34], [7.89, 9.28, 5.41], [0.8, 7.32, 3.07], [7.72, 7.43, 8.94], [4.67, 4.91, 7.13], [7.12, 4.69, 10.43], [1.9, 5.19, 2.42], [4.03, 2.77, 3.15], [4.45, 9.27, 10.07], [1.17, 0.32, 10.0], [9.49, 5.7, 7.45], [6.99, 6.52, 6.36], [9.06, 7.93, 1.01], [0.58, 1.88, 6.03], [6.65, 8.48, 0.89], [7.94, 10.52, 2.29]]}}, "density": {"method": "The volume that VASP's r²SCAN+rVV10 gave after the learned potential's quench.", "known_error": "It was 4% from the measured density (root mean square) in 45 oxide glasses and dense films.", "g_per_cm3": 2.89}, "thermal_conductivity": {"method": "Calculated by the harmonic theory of Allen and Feldman, in r²SCAN+rVV10 without spin, by our plane-wave PAW DFT code. That relaxed the cell's atoms again at its volume, to 0.003 eV/Å, and found its force constants by perturbation theory, at 500 eV and Γ. They were interpolated to 4×4×4 wavevectors, with the long-ranged forces of the Born charges. A mode's diffusivity sums its couplings to the others by the heat flux, and we gave that sum's delta function a Gaussian's standard deviation of 1.6 meV, which is four spacings of the lower half of the modes. The modes have Bose–Einstein statistics, and the structure is frozen at every temperature. Anharmonicity, the long free paths of sound waves, any electrons' heat and a film's interfaces are left out.", "known_error": "It usually reads low, and it failed its check on films. For about 55 bulk oxide glasses at room temperature, it gave a median 0.8 of the measured value, and 0.65 to 1.1 for eight in ten. About a quarter of those were measured as diffusivities, which we multiplied by our own heat capacities. For 19 oxide and nitride films the median was 0.8 too, but that range was 0.5 to 1.6, and it predicted the changes between one laboratory's films no better than assuming none. In–Zn and In–Ga–Zn oxides read 0.45 to 0.75, and no oxide of Hf or Zr could be checked. Other temperatures are nearly unchecked, and the cold values can be much lower still, as Si₃N₄'s was at 100 K.", "cautions": ["Some of these results are doubtful; see the notes after them."], "at_300_k_w_per_m_k": 1.18, "along_x_y_and_z_at_300_k_w_per_m_k": [1.08, 1.23, 1.23], "by_temperature_w_per_m_k": {"100 K": 0.46, "150 K": 0.722, "200 K": 0.922, "250 K": 1.07, "300 K": 1.18, "400 K": 1.34, "500 K": 1.43, "600 K": 1.49}, "notes_on_the_results": {"cautions": ["In this cell, halving or doubling the Gaussian changes the value at 100 K by 13%."]}}, "dielectric_response": {"method": "Perturbation theory in r²SCAN+rVV10 by our DFT code, on a shifted 2×2×2 mesh, with the ions' part from the harmonic modes at Γ. One soft mode can dominate that part in a cell.", "known_error": "These weren't themselves checked against measurements. In 356 oxide cells both constants were a median 2% above those of a method in VASP, whose static constant erred by about 25% against measured oxides. That one was 1.6 to 1.8 times too high for five of nine films with much La or Zr, and only 0.4 to 0.6 of the four highest measured constants, those of Nb₂O₅, SrTa₂O₆, LaLuO₃ and a bismuth borate.", "electronic_dielectric_constant": 3.29, "static_dielectric_constant": 7.45, "mean_born_charges_e": {"Al": 2.72, "N": -2.27, "O": -1.85, "Si": 3.19}}, "run_times": ["r²SCAN+rVV10 relaxation, perturbation theory with a field and Allen–Feldman sums in our DFT code (104 atoms): 412 s on 16 vCPUs (AMD EPYC)."]}